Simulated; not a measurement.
{"formula": "PbLaPaO2", "space_group": "I4mm", "property": "electric field gradients and quadrupole couplings", "method": {"name": "r²SCAN", "program": "dft", "known_error": "In our tests on 74 crystals, none a known magnet or with a U, 83 quadrupole couplings lay typically 10% from the measured ones, but small ones can be far off, and in four salts with nearly degenerate d orbitals Fe's Mössbauer splittings were mostly 1.6 to 3 times too large."}, "notes": ["The gradients are for atoms at rest. Vzz is the tensor's principal value of largest size. A coupling is the size of eQVzz/h, for the isotope's tabulated quadrupole moment Q (Stone, IAEA, INDC(NDS)-0833, 2021).", "Spin–orbit coupling is left out, which can move the gradients at and beside Pb and Pa. In our tests it moved some heavy elements' by next to nothing, and Bi's in Bi₂Se₃ by over half.", "We haven't compared a gradient at Pb with measurement, so the known error doesn't cover it.", "The gradients are those of the magnetic state, whose order, uneven filling of the orbitals or slight distortion can give a site a gradient or an asymmetry that the structure's symmetry forbids. Where it makes a site's atoms differ, the largest is given. An NQR line leaves out the hyperfine field of that order, which would split it.", "The remaining notes are on the crystal's structure and ground state.", "Few compounds of Pa have been made, so a missing competing phase is likelier than usual.", "A partly filled 5f shell has several states in r²SCAN, and a calculation can end in one that is up to 0.1 eV per atom above the lowest, with another gap and another ranking of the magnetic orders. In our tests, r²SCAN's volumes for metals with moments on uranium, plutonium or americium ran from 6% too small to 15% too large.", "The ground state's moments on protactinium are the spins alone, without the orbital moments that spin–orbit coupling brings. The real moments on protactinium, and their order, may be quite different, and in many such metals they vanish.", "DFT can miss strong correlation in the 5f bands of protactinium, so the real states at the Fermi level may be quite different.", "Without a U, r²SCAN can turn an insulating oxide or halide with moments into a metal.", "r²SCAN can give a metal moments that are too large, or that the real one lacks, and can choose the wrong order."], "caution": "Some of these results are doubtful; see the notes after them.", "values": {"sites": {"Pb": {"Vzz_1e21_V_per_m2": -38.3, "asymmetry": 0.0}, "La": {"Vzz_1e21_V_per_m2": -4.15, "asymmetry": 0.0, "Vzz_axis": "along c", "isotope": "139La", "quadrupole_coupling_size_MHz": 20.7, "highest_NQR_line_MHz": 4.43}, "Pa": {"Vzz_1e21_V_per_m2": null}, "O": {"Vzz_1e21_V_per_m2": -0.66, "asymmetry": 0.65, "isotope": "17O", "quadrupole_coupling_size_MHz": 0.411, "highest_NQR_line_MHz": 0.115}}}, "structure": {"cell": {"a": 3.961, "c": 13.572}, "sites": [["Pb", "2a", 0, 0, 0], ["La", "2a", 0, 0, 0.3434], ["Pa", "2a", 0, 0, 0.6542], ["O", "4b", 0, 0.5, 0.2349]], "relaxed_in": "r²SCAN", "starting_structure": "a guess, made by putting other elements into another crystal's structure, and relaxing or resizing it with learned potentials"}, "ground_state": {"method": "r²SCAN", "program": "dft", "energy_above_hull_meV_per_atom": 0, "magnetic_order": "ferromagnetic"}, "notes_on_the_results": {"notes": ["In 10²¹ V/m², Vzz comes out as +14.0 (asymmetry 0.00) at Pa. That isn't given as a value, since the f shell may be partly filled, and this calculation can't be relied on for which of its orbitals are filled.", "At Pb and O, a coarser mesh of k-points may change the gradient by up to a quarter, or by 0.04 × 10²¹ V/m² where it is small.", "The remaining notes are on the crystal's structure and ground state.", "Spin–orbit coupling takes the ground state's largest spin moment from 0.64 to 0.43 μB."]}, "run_times": {"this_property": ["r²SCAN single point with electric field gradients (5 atoms, 3,888 k-points, spin-polarised): 2.1 min on 16 vCPUs (Intel Xeon).", "r²SCAN single point with electric field gradients (5 atoms, 1,728 k-points, spin-polarised): 94 s on 4 vCPUs (AMD EPYC).", "Together these used 40 vCPU-minutes."]}}